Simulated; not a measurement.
{"formula": "C3H7O5P", "space_group": "P2_1/c", "property": "orbital make-up of the electronic states", "method": {"name": "r²SCAN+rVV10, with Löwdin's projections of the states", "program": "our DFT code", "known_error": "In our tests on 61 crystals, our DFT code and VASP agreed within 0.05 eV on a centre and 1 point on a share nine times in ten, but another choice of orbitals often changes a share by 10 to 60% of itself, and typically moves a centre by 0.1 eV, or by 0.3 for an early metal's d and 0.7 for a metal's p."}, "notes": ["Our DFT code projects the states on free atoms' orbitals, made orthogonal by Löwdin's method, and our own script averages over energy, so counts and shares are approximate.", "A shell's centre is the mean energy of the middle 80% of its filled states, over all its element's atoms, and its marks are the means around their 10% and 90% points. Its count includes its share of the bonds, so a formally empty shell has one too.", "What a shell has below the lowest energy that is counted, as in the 2s bands of N, O and F, is left out, so its count can be short.", "Energies are from the valence-band top, and states are counted down to −12 eV. A shell may have gaps between its marks, so its centre is a mean and needn't be a level. Weight in a distant band can pull a mark far out, and the centre too.", "The shares of the highest filled and the lowest empty state are means over any states that are degenerate with them. Those within 0.3 eV can differ, since a flatter band nearby can outweigh that state.", "The rest of the states lies in shells that aren't named, such as most elements' outer s, or in no orbital, as between the atoms.", "The remaining notes are on the crystal's structure and ground state.", "In a crystal of molecules, the gap in r²SCAN+rVV10 was typically 35 to 45% narrower than by G₀W₀ in our tests."], "values": {"filled_shells": {"C 2p": {"electrons_per_atom": 2.8, "centre_eV": -4.06, "lower_mark_eV": -7.9, "upper_mark_eV": -1.4}, "H 1s": {"electrons_per_atom": 0.6, "centre_eV": -5.2, "lower_mark_eV": -9.8, "upper_mark_eV": -1.7}, "P 3p": {"electrons_per_atom": 1.4, "centre_eV": -5.42, "lower_mark_eV": -9.5, "upper_mark_eV": -2.6}, "O 2p": {"electrons_per_atom": 4.9, "centre_eV": -3.14, "lower_mark_eV": -7.8, "upper_mark_eV": -0.6}}, "shares_within_0.3_eV_of_the_valence_band_top_percent": {"O 2p": 81, "C 2p": 14, "H 1s": 2, "the rest": 3}, "shares_within_0.3_eV_of_the_conduction_band_bottom_percent": {"C 2p": 50, "O 2p": 31, "H 1s": 11, "the rest": 7}, "shares_of_the_highest_filled_state_percent": {"O 2p": 76, "C 2p": 18, "H 1s": 2, "the rest": 3}, "shares_of_the_lowest_empty_state_percent": {"C 2p": 49, "O 2p": 31, "H 1s": 11, "the rest": 8}}, "structure": {"cell": {"a": 5.815, "b": 5.153, "c": 19.462, "beta": 103.31}, "sites": [["C", "4e", 0.047, 0.2148, 0.4432], ["C", "4e", 0.0677, -0.0065, 0.395], ["C", "4e", 0.3203, 0.5764, 0.8936], ["H", "4e", 0.0297, 0.1709, 0.5903], ["H", "4e", 0.0358, 0.5519, 0.1571], ["H", "4e", 0.049, 0.4455, 0.288], ["H", "4e", 0.1849, 0.5758, 0.5261], ["H", "4e", 0.3453, 0.0706, 0.2091], ["H", "4e", 0.4081, 0.6885, 0.9399], ["H", "4e", 0.4253, 0.0985, 0.3924], ["P", "4e", 0.3309, 0.756, 0.8161], ["O", "4e", 0.1742, 0.7315, 0.5569], ["O", "4e", 0.2123, 0.473, 0.3186], ["O", "4e", 0.2165, 0.1657, 0.9785], ["O", "4e", 0.2137, 0.6112, 0.7496], ["O", "4e", 0.4014, 0.198, 0.1768]], "relaxed_in": "r²SCAN+rVV10", "starting_structure": "a measured one from the Crystallography Open Database"}, "ground_state": {"method": "r²SCAN+rVV10", "program": "our DFT code", "energy_above_hull_meV_per_atom": 93, "magnetic_order": "none"}, "notes_on_the_results": {"notes": ["The remaining notes are on the crystal's structure and ground state.", "Its volume ends 7% smaller than in the measured structure from which it began. The calculation leaves out thermal and zero-point expansion."]}, "run_times": {"this_property": ["Our DFT code, r²SCAN+rVV10 single point with density of states (64 atoms, 75 k-points, 330-point k-mesh for the density of states): 69 s on 16 vCPUs (AMD EPYC)."]}}